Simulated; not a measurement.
{"material": "amorphous Si₅₈La₁₆Ti₁₅B₁₁ oxide", "nominal_atomic_percent": {"B": 3.84, "La": 5.58, "O": 65.1, "Si": 20.24, "Ti": 5.24}, "how_its_cells_were_made": "The learned potential PET-MAD-S 1.6 cooled 6 melts of about 100 atoms (starting temperature 4000 to 4200 K) at 110 to 120 K/ps, with its pressure corrected to DFT's, to 45% of their starting temperature, and then to 300 K in a few ps. VASP, in r²SCAN+rVV10 without spin, then relaxed each glass's atoms and volume at 0 K. Springs kept the hot anions from pairing. So fast a quench leaves more disorder than a real glass has, and the composition may really crystallise or unmix.", "cell": "Number 5 of 6. One cell's values scatter about the glass's.", "atoms_in_the_cell": {"B": 4, "La": 6, "O": 65, "Si": 20, "Ti": 5}, "structure": {"method": "A learned potential's quench, last relaxed in r²SCAN+rVV10 by our DFT code.", "cubic_cell_side_angstrom": 11.267, "positions_angstrom": {"B": [[2.24, 8.4, 5.74], [6.8, 1.52, 6.65], [7.76, 5.76, 2.73], [6.14, 8.45, 3.98]], "La": [[9.2, 7.33, 11.26], [3.42, 1.96, 11.12], [2.0, 11.17, 8.02], [6.52, 2.24, 3.24], [2.37, 1.94, 3.8], [0.64, 5.69, 4.97]], "O": [[4.07, 0.17, 9.5], [4.88, 10.51, 1.42], [1.77, 8.66, 9.44], [3.21, 3.22, 1.95], [2.71, 0.63, 1.74], [10.49, 2.08, 2.37], [10.8, 5.87, 0.58], [5.47, 9.29, 10.51], [8.07, 1.65, 7.12], [8.45, 6.08, 3.88], [10.51, 1.98, 11.08], [7.53, 10.99, 3.1], [5.7, 7.56, 3.07], [1.31, 8.12, 4.83], [8.1, 6.69, 6.42], [4.08, 6.37, 9.35], [8.53, 2.6, 4.05], [8.02, 6.17, 1.53], [5.76, 2.05, 7.31], [11.12, 1.74, 4.78], [0.12, 4.96, 7.04], [5.42, 9.49, 4.48], [2.89, 1.75, 6.86], [10.45, 6.49, 8.91], [0.26, 7.39, 2.63], [4.18, 4.44, 6.63], [9.49, 9.14, 2.67], [2.41, 7.52, 6.79], [6.34, 10.48, 8.43], [9.36, 11.11, 5.04], [8.3, 8.53, 8.93], [7.45, 8.45, 4.45], [4.29, 5.71, 1.79], [0.36, 11.06, 6.54], [2.4, 4.15, 4.72], [6.78, 0.23, 11.16], [11.07, 8.86, 11.25], [0.13, 3.99, 9.58], [10.0, 7.88, 5.02], [7.88, 9.74, 6.63], [2.85, 4.64, 11.16], [1.68, 5.34, 2.18], [1.38, 1.59, 9.62], [2.43, 9.73, 0.41], [3.14, 9.51, 3.02], [3.61, 3.61, 9.11], [7.43, 9.36, 1.09], [8.14, 2.2, 1.05], [4.45, 5.81, 4.43], [4.07, 9.12, 8.28], [9.39, 11.24, 1.16], [4.73, 3.12, 4.39], [3.95, 0.4, 4.33], [0.35, 10.52, 3.95], [7.78, 2.12, 9.71], [1.79, 5.77, 8.94], [10.73, 4.17, 3.93], [5.67, 2.51, 0.31], [7.87, 5.95, 9.37], [1.82, 7.24, 0.44], [6.55, 5.01, 3.0], [8.82, 11.08, 8.82], [10.22, 1.96, 8.51], [6.66, 0.82, 5.45], [3.05, 9.53, 5.67]], "Si": [[8.5, 10.22, 2.04], [3.24, 10.38, 1.64], [7.86, 9.91, 8.24], [5.25, 6.0, 3.04], [3.96, 4.38, 5.04], [3.87, 10.09, 4.37], [11.24, 2.39, 9.69], [10.11, 2.72, 3.84], [1.35, 8.66, 11.05], [8.71, 1.41, 8.58], [7.04, 1.83, 11.12], [3.13, 5.08, 9.63], [0.22, 5.28, 8.58], [4.97, 10.13, 9.19], [8.5, 7.24, 4.98], [9.67, 1.57, 1.1], [0.75, 6.44, 1.39], [3.03, 4.75, 1.52], [6.13, 10.13, 0.45], [10.94, 0.14, 5.15]], "Ti": [[4.12, 2.83, 7.46], [11.03, 8.75, 3.71], [8.69, 6.8, 8.21], [3.0, 7.64, 8.52], [7.67, 10.58, 5.04]]}}, "density": {"method": "The volume that VASP's r²SCAN+rVV10 gave after the learned potential's quench.", "known_error": "It was 4% from the measured density (root mean square) in 45 oxide glasses and dense films.", "g_per_cm3": 3.15}, "thermal_conductivity": {"method": "Calculated by the harmonic theory of Allen and Feldman, in r²SCAN+rVV10 without spin, by our plane-wave PAW DFT code. That relaxed the cell's atoms again at its volume, to 0.003 eV/Å, and found its force constants by perturbation theory, at 500 eV and Γ. They were interpolated to 4×4×4 wavevectors, with the long-ranged forces of the Born charges. A mode's diffusivity sums its couplings to the others by the heat flux, and we gave that sum's delta function a Gaussian's standard deviation of 1.4 meV, which is four spacings of the lower half of the modes. The modes have Bose–Einstein statistics, and the structure is frozen at every temperature. Anharmonicity, the long free paths of sound waves, any electrons' heat and a film's interfaces are left out.", "known_error": "It usually reads low, and it failed its check on films. For about 55 bulk oxide glasses at room temperature, it gave a median 0.8 of the measured value, and 0.65 to 1.1 for eight in ten. About a quarter of those were measured as diffusivities, which we multiplied by our own heat capacities. For 19 oxide and nitride films the median was 0.8 too, but that range was 0.5 to 1.6, and it predicted the changes between one laboratory's films no better than assuming none. In–Zn and In–Ga–Zn oxides read 0.45 to 0.75, and no oxide of Hf or Zr could be checked. Other temperatures are nearly unchecked, and the cold values can be much lower still, as Si₃N₄'s was at 100 K.", "at_300_k_w_per_m_k": 0.61, "along_x_y_and_z_at_300_k_w_per_m_k": [0.653, 0.517, 0.659], "by_temperature_w_per_m_k": {"100 K": 0.339, "150 K": 0.444, "200 K": 0.516, "250 K": 0.569, "300 K": 0.61, "400 K": 0.667, "500 K": 0.705, "600 K": 0.73}}, "dielectric_response": {"method": "Perturbation theory in r²SCAN+rVV10 by our DFT code, on a shifted 2×2×2 mesh, with the ions' part from the harmonic modes at Γ. One soft mode can dominate that part in a cell.", "known_error": "These weren't themselves checked against measurements. In 356 oxide cells both constants were a median 2% above those of a method in VASP, whose static constant erred by about 25% against measured oxides. That one was 1.6 to 1.8 times too high for five of nine films with much La or Zr, and only 0.4 to 0.6 of the four highest measured constants, those of Nb₂O₅, SrTa₂O₆, LaLuO₃ and a bismuth borate.", "electronic_dielectric_constant": 2.78, "static_dielectric_constant": 8.54, "mean_born_charges_e": {"B": 2.43, "La": 3.94, "O": -1.86, "Si": 3.39, "Ti": 3.93}}, "run_times": ["r²SCAN+rVV10 relaxation, perturbation theory with a field and Allen–Feldman sums in our DFT code (100 atoms): 490 s on 16 vCPUs (AMD EPYC)."]}